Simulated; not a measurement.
{"film": "amorphous InGaZnO₄ of low density (4.75 g/cm³)", "defect": "an oxygen vacancy", "method": "Plane-wave PAW DFT in VASP 6.6.1, with the potentials In_d, Ga_d_GW, Zn, O and H, at 450 eV, in a periodic amorphous cell of about 72 metal atoms, made self-consistent at the one k-point (¼, ¼, ¼). Each run begins with a rough one in PBEsol, which in a charged cell gives a BRMIX warning, as it starts from neutral atoms. Every run is a single point at a structure that r²SCAN relaxed in our DFT code, in a cell that a learned potential had quenched. A defect's structure is a minimum from a search about one site. It needn't be the lowest there, nor its charge the stable one. The cell has one defect for about 100 O, and a uniform background cancels any charge. Its O are matched to the perfect film's by the least movement, which also names any vacant site, and a distance from the defect is from the nearest of that site and its H. r²SCAN and LAK are meta-GGAs, and HSE06 is a screened hybrid. A shift is a core electron's binding energy, as XPS sees it, less its element's mean in the perfect cell. An initial-state shift has no hole, and is that of the depth of r²SCAN's 1s level, for the metals too. A shift with the hole comes from the cost in total energy of taking an electron from one atom's O 1s, In 3d, Ga 2p or Zn 2p shell and out of the cell, while the valence electrons relax, without spin, and the atoms and the other core electrons are held. That cost less the 1s level's depth is set against its mean over eight O, or two atoms of that metal, drawn at random from the perfect cell, and the difference is added to the initial-state shift. A defect's cell is aligned with the perfect one on the levels of the half of the atoms that lie furthest from the defect. The atoms described are any hydroxyl's O, the nearest metal to any H on metal and, where electrons are trapped, the nearby metal or pair of metals whose spheres gain most s electrons in r²SCAN. Beside an H, those must also match the metals that hold the electrons in our DFT code. If that leaves no O or no metal, the most changed one is added, which is that within 4 Å whose 1s level the defect moves most, up or down. In, Ga and Zn count as bonded to O within 2.65, 2.35 and 2.5 Å, and to H within 2.45, 2.2 and 2.25, and H to O within 1.3.", "film's_making": "The film is modelled by 8 cubic, periodic and stoichiometric cells of 168 atoms, with no surface and no hydrogen of their own. A learned potential cooled each from a melt, at 10 K/ps from 1,900 to 700 K, in a swollen box that it then released, which left it less dense, with wider voids. r²SCAN relaxed the cells to zero pressure, though a cube keeps a shear stress of about 1 GPa, and aged them: it put a vacancy (neutral, and +2) or a proton at each O, or a hydride beside each metal atom, relaxed, undid that and relaxed again, and kept any form that was over 0.04 eV lower with no O–O or metal–metal bond. A wider search can still find lower ones. A sputtered or ALD film isn't made so, and its structure may differ.", "known_errors": "An initial-state shift can have the wrong sign beside a defect: in our first 450 or so defects, r²SCAN's hole added 0.4 to 1.0 eV at a hydroxyl, and took 0.3 to 1.0 eV from a metal with trapped electrons, 0.2 ± 0.1 from a hydride's metal and 0.1 ± 0.2 from an O beside a vacancy. Beside a charged defect that was alone, with no free carriers, the shifts would be roughly 0.2 eV higher for each positive charge and lower for each negative one, which can be 100% of them, and that isn't added. The few drawn atoms leave the zero of the shifts with a hole unsure by about 0.04 eV, or 8% of a shift of 0.5 eV. In five defects' cells, a cutoff of 600 eV or four k-points moved r²SCAN's shifts by at most 0.01 eV, or 2% of their mean size. Between gases, such shifts were within about 5% of those of PySCF with all electrons, though each metal had only two or three gases. No larger cell was tried, and no second code has repeated a film.", "lab_check": "Against hydroxyls' measured O 1s shifts in eight crystalline hydroxides and oxyhydroxides, r²SCAN's were 14% (0.16 eV) off on average, mostly too small, which passes our bar of 25%. LAK's and HSE06's were 12% off. In amorphous InGaZnO₄, ZnGa₂O₄ and ZnAl₂O₄, seven separations of O 1s from a metal's line, less the same in that metal's own oxide, were 92% (0.23 eV) off in r²SCAN, which misses that bar, though the sources themselves scatter by 0.1 to 0.3 eV. The shifts of metal–metal bonds in GaSe and InSe had the right sign and were 33% too small, but are too few for a test. No shift at a vacancy or a hydride was checked.", "series": "XPS shifts: oxygen vacancies in amorphous InGaZnO₄ of low density (4.75 g/cm³)", "cell": {"name": "cell 5, site 116", "atoms_with_no_defect": "In24 Ga24 Zn24 O96", "side_Å": 13.77, "film's_density_g/cm³": 4.75}, "charge": "+2", "metals_about_the_vacant_site_in_the_perfect_film": "In2Zn2", "atoms_within_4_Å_of_the_defect_or_described_below,_by_their_numbers_in_this_cell,_xyz_in_Å": "the vacant site: 0.00 0.00 0.00; Zn 71: -0.29 1.77 -0.72; Zn 60: 0.14 -0.79 -2.11; In 22: -1.29 0.24 1.87; O 89: 0.90 -2.03 -0.77; O 152: 0.60 1.04 2.10; O 111: 1.83 1.39 -0.76; O 87: -1.82 1.68 0.48; O 150: -0.70 0.85 -2.37; In 16: 2.50 1.10 1.17; O 85: -1.05 -1.84 2.31; O 125: 3.09 -0.82 0.78; Zn 56: 2.71 -1.63 -0.99; O 97: -3.08 -1.31 -0.12; O 122: -1.35 -2.28 -2.19; O 104: 1.97 -0.72 -2.91; Ga 27: -0.18 -3.43 -1.15; Zn 61: -2.30 -2.75 0.94; O 115: 0.01 3.66 -1.27", "about_this_form": ["This form is a minimum in r²SCAN, but not in HSE06. Relaxing it in HSE06 in our DFT code led to another structure, with a move of 0.6 Å. All values here, HSE06's included, are at r²SCAN's structure.", "The film doesn't go back once this defect is undone, so its changes include a lasting rearrangement."], "atoms": [{"line": "O 1s of atom 111", "is": "the most changed O within 4 Å", "neighbours_(and_how_many_O_each_metal_has)": "In at 2.06 Å (4 O), In at 2.16 Å (5 O), Zn at 2.16 Å (4 O), In at 2.34 Å (6 O)", "from_the_defect_Å": 2.42, "in_the_perfect_film": "In at 2.00 Å (5 O), In at 2.07 Å (6 O), In at 2.09 Å (5 O)", "moved_from_there_Å": 0.62, "initial-state_shift_in_r²SCAN_eV": 0.41, "of_which_the_change_from_the_perfect_film_eV": 0.81, "shift_with_the_hole_eV": {"r²SCAN": -0.04, "LAK": -0.06, "HSE06": -0.02}}, {"line": "In 3d of atom 16", "is": "the most changed metal within 4 Å", "neighbours": "O at 2.05, 2.06, 2.07 and 2.11 Å; nearest metal Ga at 2.89 Å", "from_the_defect_Å": 2.97, "in_the_perfect_film": "O at 2.00, 2.08, 2.10, 2.15 and 2.25 Å; nearest metal Ga at 2.95 Å", "moved_from_there_Å": 0.85, "initial-state_shift_in_r²SCAN_eV": 0.06, "of_which_the_change_from_the_perfect_film_eV": 0.47, "shift_with_the_hole_eV": {"r²SCAN": 0.04, "LAK": 0.02, "HSE06": 0.09}}], "other_atoms_within_4_Å": {"columns": "the atom (and its neighbours), its distance from the defect in Å, its initial-state shift in r²SCAN, and the change in that from the perfect film, in eV", "rows": ["Zn 71 (4 O) 1.94 0.30 0.16", "Zn 60 (4 O) 2.26 0.17 0.27", "In 22 (4 O, was 5 O) 2.28 0.57 0.35", "O 89 (GaZn2, was InGaZn) 2.35 -0.23 0.10", "O 152 (In2Ga) 2.42 -0.23 0.25", "O 87 (In2Zn, was In2GaZn) 2.52 -0.06 -0.02", "O 150 (GaZn2) 2.62 -0.03 0.36", "O 85 (In3Zn) 3.13 0.98 0.11", "O 125 (InGaZn, was In2GaZn) 3.29 -0.51 -0.74", "Zn 56 (4 O) 3.32 0.19 -0.20", "O 97 (Ga2Zn) 3.35 0.25 -0.08", "O 122 (Ga2Zn2) 3.44 0.41 -0.30", "O 104 (InGaZn2) 3.59 0.07 -0.38", "Ga 27 (4 O) 3.62 0.10 0.06", "Zn 61 (4 O) 3.70 0.39 0.11", "O 115 (InZn3) 3.88 0.37 -0.03"]}, "initial-state_shifts_in_r²SCAN_of_the_cell's_95_O": {"mean_change_from_the_perfect_film_of_the_11_within_4_Å_eV": 0.01, "greatest_eV": {"here": 0.98, "at_the_same_sites_in_the_perfect_film": 0.91}, "number_over_+0.8_eV": {"here": 2, "at_the_same_sites_in_the_perfect_film": 2}}, "rough_addition_to_the_shifts_beside_the_defect_if_it_were_alone,_with_no_background_or_free_carriers,_as_a_point_charge_in_the_film's_calculated_static_permittivity_eV": 0.62, "mean_seconds_for_one_hole_on_16_vCPUs,_with_the_last_two_starting_from_r²SCAN's_orbitals": {"the start in PBEsol": 339, "r²SCAN": 590, "LAK": 649, "HSE06": 3057}, "run_times": ["r²SCAN ground state, with core levels and field gradients, in VASP, 2 runs (167 to 168 atoms): 758 to 859 s each on 16 vCPUs (Intel Xeon).", "single points with a core hole in r²SCAN, then LAK, then HSE06, in VASP, 2 runs (167 atoms): 4,060 to 5,212 s each on 16 vCPUs (Intel Xeon).", "LAK ground state, with core levels and field gradients, in VASP (167 atoms): 1,086 s on 16 vCPUs (AMD EPYC).", "HSE06 ground state, with core levels and field gradients, in VASP (167 atoms): 3,230 s on 16 vCPUs (AMD EPYC)."]}